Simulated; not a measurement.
{"formula": "Mn2Fe3Al3", "space_group": "Immm", "property": "orbital make-up of the electronic states", "method": {"name": "r²SCAN, with Löwdin's projections of the states", "program": "our DFT code", "known_error": "In our tests on 61 crystals, our DFT code and VASP agreed within 0.05 eV on a centre and 1 point on a share nine times in ten, but another choice of orbitals often changes a share by 10 to 60% of itself, and typically moves a centre by 0.1 eV, or by 0.3 for an early metal's d and 0.7 for a metal's p."}, "notes": ["Our DFT code projects the states on free atoms' orbitals, made orthogonal by Löwdin's method, and our own script averages over energy, so counts and shares are approximate.", "A shell's centre is the mean energy of the middle 80% of its filled states, over all its element's atoms, and its marks are the means around their 10% and 90% points. Its count includes its share of the bonds, so a formally empty shell has one too.", "Energies are from the Fermi level, and states are counted down to −12 eV, or −17 for Al 3p. A shell may have gaps between its marks, so its centre is a mean and needn't be a level. Weight in a distant band can pull a mark far out, and the centre too.", "Densities of states are of both spins, and are converged to about 5%, except beside narrow peaks and in dips. Those at the Fermi level are averaged over about 0.1 eV, so beside a steep edge they take in its tail.", "The rest of the states lies in shells that aren't named, such as most elements' outer s, or in no orbital, as between the atoms. Most metals' empty p shells aren't projected on, so their neighbours' counts and shares take in part of that weight.", "The remaining notes are on the crystal's structure and ground state.", "r²SCAN puts the magnetic metals Cr, Fe and Co too low in energy beside many of their compounds, so one that has been made can seem unstable, most of all where that element is among its competing phases.", "r²SCAN can give a metal moments that are too large, or that the real one lacks, and can choose the wrong order."], "caution": "The crystal's structure or ground state is in some doubt; see the notes after the results.", "values": {"filled_shells": {"Mn 3d": {"electrons_per_atom": 5.7, "centre_eV": -2.68, "lower_mark_eV": -4.3, "upper_mark_eV": -0.8}, "Fe 3d": {"electrons_per_atom": 6.8, "centre_eV": -2.57, "lower_mark_eV": -4.4, "upper_mark_eV": -0.8}, "Al 3p": {"electrons_per_atom": 2.6, "centre_eV": -3.82, "lower_mark_eV": -7.5, "upper_mark_eV": -0.9}}, "states_at_the_fermi_level_per_eV_per_atom": 0.48, "mean_states_per_eV_per_atom_in_ranges_from_the_fermi_level": {"−1.5 to 0 eV": 0.76, "−0.3 to 0 eV": 0.59, "0 to 0.3 eV": 0.41, "0 to 1.5 eV": 0.62}, "shares_at_the_fermi_level_percent": {"Fe 3d": 44, "Mn 3d": 28, "Al 3p": 15, "the rest": 12}, "states_at_the_fermi_level_per_eV_per_atom_of_its_element": {"Mn 3d": 0.55, "Fe 3d": 0.57, "Al 3p": 0.19}}, "structure": {"cell": {"a": 3.842, "b": 3.604, "c": 15.184}, "sites": [["Mn", "4i", 0, 0, 0.246], ["Fe", "2a", 0, 0, 0], ["Fe", "4j", 0.5, 0, 0.3819], ["Al", "2c", 0.5, 0.5, 0], ["Al", "4j", 0.5, 0, 0.1281]], "relaxed_in": "r²SCAN", "starting_structure": "a calculated one from the Alexandria database"}, "ground_state": {"method": "r²SCAN", "program": "our DFT code", "energy_above_hull_meV_per_atom": 63, "magnetic_order": "antiferromagnetic"}, "notes_on_the_results": {"notes": ["Within 1.5 eV of the Fermi level the density of states, per eV and atom and averaged over about 0.1 eV, is highest (1.09) at the upper end of that range. Within 1.5 eV of the Fermi level it is lowest (0.36) at +0.30 eV.", "The remaining notes are on the crystal's structure and ground state.", "The crystal's relaxation moved far from the starting structure.", "In its magnetic order, a distortion strains the crystal by up to 0.4% and shifts atoms by up to 0.04 Å, which is averaged out in the structure that is given."]}, "run_times": {"this_property": ["Our DFT code, r²SCAN single point with density of states (16 atoms, 500 k-points, 3,249-point k-mesh for the density of states, spin-polarised): 2.7 min on 16 vCPUs (AMD EPYC)."]}}